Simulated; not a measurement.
{"formula": "ZrW6Mo5", "space_group": "Immm", "property": "Bader charges", "method": {"name": "r²SCAN, with Bader's analysis of the density", "program": "our DFT code", "known_error": "In our tests on over 100 crystals, our DFT code's and VASP's mean charges of an element differed by 0.01 e in the median, and by about 0.3 e at most, in perchlorates, where our DFT code's match a calculation with all the electrons."}, "notes": ["Sites are numbered by element in the order of the structure's list, and are given only where an element's atoms differ by 0.05 e or more.", "A Bader charge is not an oxidation state: in a salt it's usually smaller, and in an alloy it also counts how the atoms share the space.", "Our own script averages the atoms' charges, and gives any maximum of the density on a bond between two like atoms of a non-metal or metalloid to those atoms.", "Electrons between the atoms, as in an electride, count as an atom's unless the density has a maximum there.", "The values leave out spin–orbit coupling."], "values": {"mean_charges_e": {"Zr": 1.21, "W": -0.23, "Mo": 0.04}, "charges_of_unlike_sites_e": {"W1": -0.31, "W2": -0.19, "Mo1": 0.04, "Mo2": 0.07, "Mo3": 0.01}, "mean_basin_volumes_Å3": {"Zr": 12.6, "W": 17.4, "Mo": 15.4}}, "structure": {"cell": {"a": 4.503, "b": 6.375, "c": 13.502}, "sites": [["Zr", "2a", 0, 0, 0], ["W", "4h", 0, 0.2432, 0.5], ["W", "8l", 0, 0.2534, 0.1696], ["Mo", "2d", 0.5, 0, 0.5], ["Mo", "4i", 0, 0, 0.3335], ["Mo", "4j", 0.5, 0, 0.1682]], "relaxed_in": "r²SCAN", "starting_structure": "a calculated one from the Alexandria database"}, "ground_state": {"method": "r²SCAN", "program": "our DFT code", "energy_above_hull_meV_per_atom": 66, "magnetic_order": "none"}, "run_times": {"this_property": ["Our DFT code, r²SCAN single point with Bader charges (12 atoms, 480 k-points): 29 s on 16 vCPUs (Intel Xeon)."]}}